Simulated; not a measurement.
{"formula": "AcInPuO6", "space_group": "P-31c", "property": "electric field gradients and quadrupole couplings", "method": {"name": "r²SCAN+U (U = 1 eV on Pu)", "program": "dft", "known_error": "In our tests on 74 crystals, none a known magnet or with a U, 83 quadrupole couplings lay typically 10% from the measured ones, but small ones can be far off, and in four salts with nearly degenerate d orbitals Fe's Mössbauer splittings were mostly 1.6 to 3 times too large."}, "notes": ["The gradients are for atoms at rest. Vzz is the tensor's principal value of largest size. A coupling is the size of eQVzz/h, for the isotope's tabulated quadrupole moment Q (Stone, IAEA, INDC(NDS)-0833, 2021).", "Spin–orbit coupling is left out, which can move the gradients at and beside In and Pu. In our tests it moved some heavy elements' by next to nothing, and Bi's in Bi₂Se₃ by over half.", "We haven't compared a gradient at Ac with measurement, so the known error doesn't cover it.", "The gradients are those of the magnetic state, whose order, uneven filling of the orbitals or slight distortion can give a site a gradient or an asymmetry that the structure's symmetry forbids. Where it makes a site's atoms differ, the largest is given. An NQR line leaves out the hyperfine field of that order, which would split it.", "The remaining notes are on the crystal's structure and ground state.", "With spin–orbit coupling a gap in r²SCAN+U is usually too narrow, so it needn't be nearer the real one than the gap without.", "r²SCAN+U can choose the wrong magnetic order, or give one to a crystal that really has none."], "caution": "The crystal's structure or ground state is in some doubt; see the notes after the results.", "structure": {"cell": {"a": 5.557, "c": 10.826}, "sites": [["In", "2c", "1/3", "2/3", 0.25], ["Ac", "2b", 0, 0, 0], ["Pu", "2d", "2/3", "1/3", 0.25], ["O", "12i", 0.0147, 0.3695, 0.6424]], "relaxed_in": "r²SCAN+U (U = 1 eV on Pu)", "starting_structure": "a calculated one from the Alexandria database"}, "values": {"sites": {"In": {"Vzz_1e21_V_per_m2": 3.03, "asymmetry": 0.0, "Vzz_axis": "along c", "isotope": "115In", "quadrupole_coupling_size_MHz": 56.5, "highest_NQR_line_MHz": 9.41}, "Ac": {"Vzz_1e21_V_per_m2": -15.5, "asymmetry": 0.0}, "Pu": {"Vzz_1e21_V_per_m2": null}, "O": {"Vzz_1e21_V_per_m2": -3.76, "asymmetry": 0.71, "isotope": "17O", "quadrupole_coupling_size_MHz": 2.33, "highest_NQR_line_MHz": 0.646}}}, "ground_state": {"method": "r²SCAN+U", "program": "dft", "energy_above_hull_meV_per_atom": 108, "magnetic_order": "ferromagnetic", "kind_of_order_is_decided_in_this_method": false}, "notes_on_the_results": {"notes": ["In 10²¹ V/m², Vzz comes out as +16.2 (asymmetry 0.00) at Pu. That isn't given as a value, since the f shell may be partly filled, and this calculation can't be relied on for which of its orbitals are filled.", "By Löwdin's projections, In's p orbital along the axis of Vzz holds 0.38 electrons, and the two across it 0.39 each on average. These counts move charge from anions to cations, so they compare only between sites with like neighbours, and to about 0.03 electron. In our tests an imbalance of under 0.2 electron followed the gradient poorly.", "The remaining notes are on the crystal's structure and ground state.", "The ground state's moments on plutonium are the spins alone, without the orbital moments that spin–orbit coupling brings. The real moments on plutonium, and their order, may be quite different, or they may vanish.", "The magnetic order is undecided, since the lowest states are too close to rank with confidence.", "The electrons with a U may settle in several states, and this is the lowest that a search found in this cell."]}, "run_times": {"this_property": ["r²SCAN+U single point with electric field gradients (18 atoms, 196 k-points, spin-polarised): 32 s on 16 vCPUs (Intel Xeon).", "r²SCAN+U single point (18 atoms, 196 k-points, spin-polarised): 56 s on 16 vCPUs (Intel Xeon).", "Together these used 23 vCPU-minutes."]}}